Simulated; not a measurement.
{"formula": "Ge3As4", "space_group": "P-43m", "property": "spin–orbit splittings at the band edges", "method": {"name": "r²SCAN with spin–orbit coupling", "program": "dft", "known_error": "In our tests on 11 semiconductors with no atom heavier than tellurium, r²SCAN's split-off energies were typically 5% under the measured ones (in Carrier and Wei, arXiv:cond-mat/0403409), while its gaps are usually too narrow, and its spin splittings have had only one test against measurement (Sakano et al., arXiv:1205.3005)."}, "notes": ["The bands, and so the gap, were made self-consistent with spin–orbit coupling, with no atom moved.", "Coordinates of k are in the reciprocal axes of the conventional cell."], "caution": "The crystal's structure or ground state is in some doubt; see the notes after the results.", "structure": {"cell": {"a": 5.463}, "sites": [["Ge", "3c", 0, 0.5, 0.5], ["As", "4e", 0.2207, 0.2207, 0.2207]], "relaxed_in": "r²SCAN", "starting_structure": "a calculated one from the Materials Project"}, "values": {"r²SCAN_gap_without_the_coupling_eV": 0.4, "r²SCAN_gap_with_the_coupling_eV": 0.38, "valence_top_at": "near k = (0.16, 0.16, 0)", "conduction_bottom_at": "Γ", "valence_spin_splitting_meV": 13, "conduction_spin_splitting_meV": 0}, "ground_state": {"method": "r²SCAN", "program": "dft", "energy_above_hull_meV_per_atom": 56, "magnetic_order": "none"}, "notes_on_the_results": {"notes": ["Without the coupling, neither edge is a threefold level that lies clear of the other bands, so no split-off energy is given.", "Spins at the valence edge: the band's two branches lie 13 meV apart. The edge is a valley away from the k-points at which time reversal makes them meet, so it has no linear coefficient.", "Spins at the conduction edge: the band's two branches lie within 1 meV of each other. At Γ the level is fourfold, or nearly, so no one linear coefficient describes it. In the directions that were tried, a step of 0.004 Å⁻¹ parts the two levels nearest the gap as an α of up to 0.07 eV Å would, which doesn't count.", "The remaining notes are on the crystal's structure and ground state.", "In r²SCAN, a gap as narrow as this crystal's is often half the real one, or less."]}, "run_times": {"this_property": ["r²SCAN+SOC single point with band energies (7 atoms, 5×5×5 k-mesh, with a search for the band edges over many further k-points): 27 s on 16 vCPUs (AMD EPYC)."]}}